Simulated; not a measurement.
{"material": "amorphous Ge₀.₆Zr₀.₄O₂ on monolayer WS₂", "family": "amorphous insulators on monolayer channels", "design": {"channel": "WS2", "host": "Ge", "guest": "Zr", "share": 0.4, "nitrogen": 0}, "what": "one periodic stack of amorphous Ge₀.₆Zr₀.₄O₂ and monolayer WS₂, with two interfaces", "formula": "W12Zr16Ge24H8O84S24", "method": "A stack is periodic, with one perfect trigonal prismatic sheet of 12 formula units between the two faces of a film of the insulator. The film was melted and quenched alone by the learned potential PET-MAD, with every mass set to 25 u, and four hydrogens on each face, which extra anions balance (two H₂O in an oxide). Restraints kept it within 21 Å, the anions apart, and each hydrogen on an anion near its face. That potential, with D3's dispersion, laid the sheet on the film and set the stack's height. Then r²SCAN+rVV10 relaxed its atoms for up to about eight steps at Γ, and r²SCAN at one other k-point lined up the sheet and the film's middle by the potentials at their atoms. The insulator's edges are medians over 6 cells of the glass alone, which PET-MAD quenched and r²SCAN relaxed. They are from PBE0 with 1/ε∞ of exact exchange, in one snapshot of PET-MAD's zero-point and 300 K vibrations. The sheet is cut from the 2H crystal, as r²SCAN+rVV10 relaxes that. Its edges are the free sheet's in HSE06, each moved as spin–orbit coupling moves r²SCAN's. The code is our DFT code, but for the crystal, the spin–orbit shifts and the glass's ε∞, which are VASP's.", "check_against_measurements": {"summary": "This method failed its check, against 20 barriers for holes by photoemission on MoS₂ and WS₂ of one or more layers. A change of insulator was 1.31 eV off (root mean square), where 0.5 was allowed and predicting no change gives 1.28. The values were 1.0 eV off, and the worst, one each of TiO₂ and ZnO, 2.5 eV. Three changes of channel on silica were 0.95 eV off, against 0.57. Six conduction edges by internal photoemission were from 0.4 eV too low to 1.4 eV too high. These figures are from before hydrogen was tethered to the anions in the melt. The channel's gap, which the barrier for electrons subtracts, is unchecked, as are the density, the permittivity and the bonds.", "properties": {}}, "caveats": ["The barriers rest on the dipoles of the film's faces, which the potential and the assumed amount of hydrogen set, and the standard errors leave that out. The potential feels no long-range field, and nothing keeps a film unpolarised. So a stack's barriers are for the film's middle, between faces whose own can differ by 2 eV. An insulator that is grown on a sheet may meet it quite differently, and its screening of the sheet's gap isn't included.", "A stack has a gap if r²SCAN gives it over 0.3 eV at its one k-point. The others are averaged in, and the mean is unsound if they are the majority.", "By our own rule, a cell is partly crystallised if its cations' strongest Bragg peak is over half a perfect crystal's. Glassy ones have 0.15 to 0.4 of it, and some lie between.", "The hybrid's gaps of these glasses can miss those of real films by about 2 eV either way. Silica's is 9.9 eV against a measured 8.9 (Afanas'ev and Stesmans, 2000).", "The quick quench leaves defects in some films, such as molecules of water, or silicon with under four anions."], "this_stack": {"electron_barrier_ev": 1.407, "hole_barrier_ev": 2.836, "r2scan_gap_at_one_k_point_ev": 2.476}, "mean_of_all_stacks": {"electron_barrier_ev": 1.035, "hole_barrier_ev": 3.21, "percent_with_a_gap": 93.75}, "partly_crystallised": false, "strongest_bragg_peak_of_the_cations": 0.205, "closest_pair_across_without_hydrogen": {"atoms": "S–O", "angstrom": 2.88}, "hydrogens_on_no_anion": 0, "oxygens_with_two_or_more_hydrogens": 0, "quench_ps": 15.3, "structure_from_learned_potential": {"lattice_angstrom": [[10.97, 0.0, 0.0], [-5.485, 9.5, 0.0], [0.0, 0.0, 27.183]], "sites_fractional": [["W", 0.1509, 0.6608, 0.0553], ["S", 0.8195, 0.3282, 0.9967], ["S", 0.8164, 0.3266, 0.1119], ["W", 0.3172, 0.9942, 0.0544], ["S", 0.9848, 0.6598, 0.9972], ["S", 0.9832, 0.6605, 0.1121], ["W", 0.1504, 0.16, 0.0552], ["S", 0.8174, 0.827, 0.9967], ["S", 0.8181, 0.8272, 0.1113], ["W", 0.3174, 0.4943, 0.0553], ["S", 0.9844, 0.1594, 0.9983], ["S", 0.9815, 0.159, 0.112], ["W", 0.484, 0.8279, 0.0544], ["S", 0.1515, 0.4943, 0.9982], ["S", 0.1503, 0.4934, 0.1127], ["W", 0.484, 0.3273, 0.0547], ["S", 0.1508, 0.995, 0.997], ["S", 0.1502, 0.9936, 0.1122], ["W", 0.6512, 0.6605, 0.0545], ["S", 0.3161, 0.3276, 0.9978], ["S", 0.3176, 0.3276, 0.1124], ["W", 0.8166, 0.993, 0.0542], ["S", 0.4835, 0.66, 0.9975], ["S", 0.4855, 0.6625, 0.112], ["W", 0.6505, 0.1622, 0.0535], ["S", 0.317, 0.8267, 0.9973], ["S", 0.3185, 0.8285, 0.1123], ["W", 0.817, 0.4933, 0.0545], ["S", 0.4827, 0.1612, 0.9965], ["S", 0.4844, 0.1609, 0.1117], ["W", 0.9845, 0.827, 0.0542], ["S", 0.6505, 0.4939, 0.9969], ["S", 0.651, 0.4946, 0.112], ["W", 0.9837, 0.3269, 0.0549], ["S", 0.6509, 0.994, 0.9964], ["S", 0.6501, 0.9967, 0.1104], ["O", 0.6083, 0.1801, 0.5301], ["O", 0.9603, 0.8323, 0.5891], ["O", 0.2387, 0.2611, 0.7715], ["O", 0.6689, 0.3797, 0.4561], ["Zr", 0.13, 0.0204, 0.4381], ["Ge", 0.6351, 0.5539, 0.3033], ["O", 0.6923, 0.642, 0.7229], ["O", 0.3417, 0.5083, 0.5748], ["Ge", 0.6835, 0.2822, 0.8099], ["O", 0.626, 0.4147, 0.2664], ["Ge", 0.4481, 0.0605, 0.5007], ["O", 0.2536, 0.3792, 0.6895], ["Ge", 0.3287, 0.2752, 0.7092], ["Zr", 0.5699, 0.7225, 0.8088], ["Zr", 0.2157, 0.9211, 0.306], ["O", 0.6974, 0.0911, 0.3683], ["Zr", 0.5075, 0.9421, 0.7494], ["O", 0.085, 0.9984, 0.871], ["Ge", 0.7249, 0.1221, 0.5476], ["O", 0.6926, 0.891, 0.1973], ["O", 0.8272, 0.0122, 0.2778], ["O", 0.5565, 0.5582, 0.8588], ["Zr", 0.3641, 0.7248, 0.3024], ["O", 0.0356, 0.6355, 0.7594], ["O", 0.8315, 0.8656, 0.5042], ["Zr", 0.0638, 0.1418, 0.2769], ["O", 0.7106, 0.5682, 0.6275], ["O", 0.1016, 0.6826, 0.5732], ["O", 0.0233, 0.8242, 0.6776], ["O", 0.3751, 0.7576, 0.6101], ["Ge", 0.9838, 0.2005, 0.6174], ["O", 0.9995, 0.365, 0.7312], ["O", 0.5551, 0.2976, 0.8399], ["Ge", 0.0224, 0.2222, 0.5072], ["O", 0.9234, 0.1483, 0.8226], ["O", 0.936, 0.8965, 0.4098], ["O", 0.692, 0.626, 0.4456], ["Zr", 0.3233, 0.4823, 0.3826], ["O", 0.2386, 0.1032, 0.6871], ["O", 0.7684, 0.8265, 0.8317], ["O", 0.8195, 0.3269, 0.8519], ["Ge", 0.9444, 0.8079, 0.5273], ["O", 0.4685, 0.7011, 0.2397], ["O", 0.3579, 0.3171, 0.4034], ["Zr", 0.9667, 0.6775, 0.6262], ["O", 0.4041, 0.5291, 0.7894], ["O", 0.9535, 0.2463, 0.311], ["O", 0.3411, 0.9506, 0.548], ["O", 0.4671, 0.9738, 0.4506], ["O", 0.2569, 0.7985, 0.254], ["O", 0.8549, 0.4896, 0.6759], ["O", 0.4729, 0.6006, 0.6577], ["O", 0.758, 0.5955, 0.3505], ["O", 0.3136, 0.6924, 0.5087], ["Ge", 0.0551, 0.9943, 0.6909], ["Ge", 0.5588, 0.8943, 0.6224], ["Zr", 0.4185, 0.3624, 0.8223], ["O", 0.2805, 0.2783, 0.8758], ["O", 0.0651, 0.7502, 0.336], ["O", 0.5827, 0.8584, 0.3093], ["Zr", 0.1986, 0.4269, 0.7621], ["Zr", 0.2551, 0.5448, 0.647], ["Ge", 0.6653, 0.829, 0.2584], ["O", 0.0967, 0.887, 0.491], ["Ge", 0.1876, 0.7214, 0.7231], ["O", 0.3658, 0.1509, 0.4758], ["O", 0.6507, 0.8515, 0.4251], ["O", 0.2285, 0.2632, 0.3223], ["Ge", 0.352, 0.2196, 0.3487], ["Ge", 0.0426, 0.4137, 0.34], ["O", 0.0895, 0.9814, 0.2736], ["O", 0.4707, 0.3421, 0.6551], ["O", 0.5047, 0.4077, 0.5364], ["O", 0.8417, 0.1601, 0.4986], ["O", 0.8602, 0.6198, 0.5212], ["O", 0.3767, 0.8954, 0.3371], ["O", 0.6243, 0.1299, 0.7762], ["O", 0.6733, 0.1773, 0.2736], ["O", 0.2018, 0.5216, 0.3085], ["O", 0.3762, 0.4973, 0.4631], ["O", 0.3047, 0.888, 0.7419], ["Zr", 0.9511, 0.9863, 0.8184], ["O", 0.759, 0.4121, 0.7609], ["Ge", 0.2772, 0.773, 0.5578], ["O", 0.0947, 0.166, 0.4625], ["O", 0.383, 0.1389, 0.286], ["O", 0.0172, 0.3039, 0.9126], ["O", 0.3896, 0.6904, 0.3778], ["Ge", 0.9268, 0.47, 0.7319], ["Zr", 0.4841, 0.3672, 0.4661], ["O", 0.1157, 0.4028, 0.3948], ["Ge", 0.5706, 0.2492, 0.2937], ["Ge", 0.7765, 0.8144, 0.4429], ["O", 0.2381, 0.044, 0.3715], ["O", 0.5373, 0.2781, 0.3553], ["Zr", 0.6577, 0.4584, 0.697], ["Ge", 0.2887, 0.5222, 0.5136], ["O", 0.9096, 0.455, 0.3352], ["Zr", 0.5282, 0.9102, 0.3933], ["O", 0.6023, 0.8162, 0.738], ["O", 0.0782, 0.3828, 0.6253], ["O", 0.9444, 0.6058, 0.4236], ["O", 0.7164, 0.7029, 0.2649], ["Ge", 0.8003, 0.5522, 0.4624], ["Zr", 0.5133, 0.4824, 0.6012], ["Ge", 0.9191, 0.6077, 0.36], ["O", 0.1076, 0.4058, 0.5081], ["O", 0.8137, 0.1761, 0.6043], ["O", 0.542, 0.9741, 0.6743], ["Ge", 0.9672, 0.3058, 0.8515], ["O", 0.6876, 0.8448, 0.6376], ["O", 0.1174, 0.2332, 0.2137], ["O", 0.2793, 0.6215, 0.7237], ["O", 0.0459, 0.159, 0.5637], ["O", 0.4783, 0.526, 0.3291], ["O", 0.4866, 0.338, 0.7455], ["O", 0.6028, 0.9445, 0.561], ["O", 0.4885, 0.8401, 0.8152], ["Ge", 0.6261, 0.7299, 0.6879], ["O", 0.9773, 0.085, 0.6626], ["Ge", 0.7649, 0.1139, 0.3104], ["O", 0.1155, 0.4426, 0.8248], ["O", 0.1337, 0.657, 0.663], ["O", 0.9914, 0.9696, 0.7505], ["H", 0.1888, 0.2538, 0.1893], ["H", 0.2067, 0.754, 0.2243], ["H", 0.4523, 0.6739, 0.2056], ["H", 0.7802, 0.9785, 0.1952], ["H", 0.076, 0.9511, 0.9017], ["H", 0.6342, 0.5698, 0.8785], ["H", 0.2145, 0.1772, 0.8789], ["H", 0.1117, 0.3179, 0.9105]]}, "structure_after_r2scan": {"lattice_angstrom": [[10.97, 0.0, 0.0], [-5.485, 9.5, 0.0], [0.0, 0.0, 27.183]], "sites_fractional": [["W", 0.0626, 0.6038, 0.0525], ["S", 0.7301, 0.2706, 0.9937], ["S", 0.7292, 0.2696, 0.1093], ["W", 0.2298, 0.9375, 0.0518], ["S", 0.8965, 0.6033, 0.9943], ["S", 0.8951, 0.6033, 0.1099], ["W", 0.0617, 0.103, 0.0513], ["S", 0.7289, 0.7696, 0.994], ["S", 0.7289, 0.769, 0.1094], ["W", 0.229, 0.4376, 0.0517], ["S", 0.8937, 0.1018, 0.9942], ["S", 0.8954, 0.1031, 0.1093], ["W", 0.396, 0.7707, 0.0519], ["S", 0.0627, 0.439, 0.9946], ["S", 0.0626, 0.4365, 0.1099], ["W", 0.397, 0.2702, 0.0513], ["S", 0.0622, 0.9358, 0.994], ["S", 0.0625, 0.9372, 0.1094], ["W", 0.5627, 0.6029, 0.0517], ["S", 0.2295, 0.2706, 0.9941], ["S", 0.2302, 0.2702, 0.1083], ["W", 0.7282, 0.9359, 0.052], ["S", 0.3961, 0.604, 0.9941], ["S", 0.3965, 0.604, 0.1096], ["W", 0.5627, 0.1036, 0.0513], ["S", 0.2289, 0.7699, 0.9944], ["S", 0.2298, 0.7713, 0.11], ["W", 0.7294, 0.4367, 0.0518], ["S", 0.396, 0.1034, 0.9935], ["S", 0.397, 0.1043, 0.1094], ["W", 0.8956, 0.7695, 0.0518], ["S", 0.5633, 0.437, 0.9937], ["S", 0.5627, 0.4363, 0.1094], ["W", 0.8963, 0.2703, 0.0516], ["S", 0.5624, 0.9364, 0.9937], ["S", 0.5616, 0.9375, 0.1092], ["O", 0.6344, 0.1931, 0.5301], ["O", 0.9837, 0.8461, 0.5903], ["O", 0.2668, 0.277, 0.7726], ["O", 0.6922, 0.3969, 0.457], ["Zr", 0.156, 0.0364, 0.439], ["Ge", 0.6564, 0.5727, 0.3029], ["O", 0.7182, 0.6543, 0.7229], ["O", 0.3669, 0.5239, 0.5757], ["Ge", 0.7155, 0.2981, 0.8115], ["O", 0.6506, 0.4336, 0.2672], ["Ge", 0.4721, 0.074, 0.5018], ["O", 0.281, 0.3971, 0.6912], ["Ge", 0.3551, 0.2921, 0.7103], ["Zr", 0.5958, 0.7395, 0.811], ["Zr", 0.2383, 0.939, 0.3062], ["O", 0.7116, 0.1065, 0.3696], ["Zr", 0.5363, 0.9591, 0.7504], ["O", 0.1161, 0.0223, 0.8683], ["Ge", 0.7501, 0.1342, 0.5479], ["O", 0.7055, 0.92, 0.1997], ["O", 0.845, 0.0267, 0.2814], ["O", 0.5869, 0.5758, 0.8596], ["Zr", 0.3802, 0.7374, 0.3027], ["O", 0.0647, 0.6522, 0.7609], ["O", 0.8556, 0.8822, 0.5055], ["Zr", 0.0799, 0.1565, 0.2792], ["O", 0.7378, 0.5818, 0.6283], ["O", 0.1269, 0.6974, 0.5742], ["O", 0.0544, 0.8412, 0.6778], ["O", 0.4002, 0.7727, 0.6111], ["Ge", 0.0096, 0.2156, 0.6181], ["O", 0.0312, 0.3852, 0.7323], ["O", 0.5865, 0.314, 0.8407], ["Ge", 0.0477, 0.2366, 0.5081], ["O", 0.9517, 0.1711, 0.813], ["O", 0.9613, 0.9139, 0.4112], ["O", 0.7155, 0.6443, 0.4466], ["Zr", 0.3441, 0.4952, 0.3831], ["O", 0.2652, 0.1211, 0.6871], ["O", 0.7954, 0.8492, 0.8321], ["O", 0.8511, 0.3409, 0.8538], ["Ge", 0.9689, 0.8245, 0.5283], ["O", 0.4855, 0.7136, 0.2408], ["O", 0.3796, 0.331, 0.4048], ["Zr", 0.9928, 0.6922, 0.6273], ["O", 0.4347, 0.5452, 0.7895], ["O", 0.9723, 0.2606, 0.3156], ["O", 0.3671, 0.9663, 0.5499], ["O", 0.4851, 0.9835, 0.4519], ["O", 0.2796, 0.8168, 0.2543], ["O", 0.8829, 0.5052, 0.6771], ["O", 0.4991, 0.6178, 0.6583], ["O", 0.7813, 0.6197, 0.3501], ["O", 0.3378, 0.7073, 0.5097], ["Ge", 0.0822, 0.0099, 0.6907], ["Ge", 0.5844, 0.9072, 0.6233], ["Zr", 0.4512, 0.3799, 0.8228], ["O", 0.3137, 0.2968, 0.876], ["O", 0.0885, 0.7663, 0.336], ["O", 0.5983, 0.8703, 0.3109], ["Zr", 0.2263, 0.4431, 0.7647], ["Zr", 0.2799, 0.5595, 0.6488], ["Ge", 0.6816, 0.8469, 0.2588], ["O", 0.1222, 0.9045, 0.4925], ["Ge", 0.2165, 0.7385, 0.7244], ["O", 0.3909, 0.1654, 0.4771], ["O", 0.6762, 0.8708, 0.4257], ["O", 0.2479, 0.2795, 0.3242], ["Ge", 0.3739, 0.2364, 0.3492], ["Ge", 0.0619, 0.4307, 0.3424], ["O", 0.1112, 0.9997, 0.2751], ["O", 0.4962, 0.3603, 0.656], ["O", 0.5287, 0.4206, 0.5377], ["O", 0.8669, 0.1713, 0.499], ["O", 0.8851, 0.6365, 0.5216], ["O", 0.3948, 0.9081, 0.3385], ["O", 0.656, 0.1469, 0.7771], ["O", 0.6969, 0.1962, 0.2747], ["O", 0.219, 0.5344, 0.3094], ["O", 0.3986, 0.5105, 0.4645], ["O", 0.3338, 0.9057, 0.7428], ["Zr", 0.9783, 0.0072, 0.817], ["O", 0.7882, 0.4282, 0.7625], ["Ge", 0.3026, 0.7883, 0.5589], ["O", 0.1227, 0.1835, 0.4634], ["O", 0.4061, 0.1578, 0.2866], ["O", 0.038, 0.2737, 0.9088], ["O", 0.41, 0.7027, 0.3784], ["Ge", 0.9557, 0.4873, 0.7332], ["Zr", 0.506, 0.3811, 0.4674], ["O", 0.1379, 0.4213, 0.3969], ["Ge", 0.5936, 0.2679, 0.2945], ["Ge", 0.8009, 0.8326, 0.4438], ["O", 0.2618, 0.0603, 0.3721], ["O", 0.56, 0.2964, 0.356], ["Zr", 0.6845, 0.4707, 0.6977], ["Ge", 0.3123, 0.5369, 0.5149], ["O", 0.9287, 0.4716, 0.337], ["Zr", 0.5468, 0.9216, 0.3938], ["O", 0.6282, 0.83, 0.7396], ["O", 0.1037, 0.3976, 0.6264], ["O", 0.9664, 0.6263, 0.4237], ["O", 0.7338, 0.7209, 0.264], ["Ge", 0.8229, 0.5697, 0.463], ["Zr", 0.541, 0.5002, 0.6019], ["Ge", 0.94, 0.6272, 0.3601], ["O", 0.1312, 0.4202, 0.5099], ["O", 0.8397, 0.1921, 0.6043], ["O", 0.5686, 0.9895, 0.6747], ["Ge", 0.9958, 0.3141, 0.8513], ["O", 0.7139, 0.8595, 0.6391], ["O", 0.1144, 0.2437, 0.2157], ["O", 0.3079, 0.6386, 0.7256], ["O", 0.0726, 0.1743, 0.5646], ["O", 0.4983, 0.538, 0.3294], ["O", 0.5141, 0.3513, 0.7461], ["O", 0.629, 0.9568, 0.5618], ["O", 0.5128, 0.8566, 0.816], ["Ge", 0.6517, 0.7442, 0.6893], ["O", 0.0023, 0.0996, 0.6633], ["Ge", 0.7845, 0.1314, 0.3126], ["O", 0.1473, 0.4582, 0.8286], ["O", 0.1601, 0.6709, 0.6647], ["O", 0.0153, 0.9806, 0.7497], ["H", 0.1719, 0.26, 0.1868], ["H", 0.2361, 0.7782, 0.223], ["H", 0.4629, 0.6839, 0.207], ["H", 0.7874, 0.0127, 0.1988], ["H", 0.1069, 0.9759, 0.8993], ["H", 0.6618, 0.5878, 0.881], ["H", 0.2484, 0.1946, 0.8774], ["H", 0.1381, 0.3051, 0.9073]]}, "definitions": "The barrier for holes is the channel's valence edge less the insulator's, and that for electrons is the insulator's conduction edge less the channel's. By our own rule, the glass's valence edge passes over one filled level for every 20 anions, which in oxides usually puts it 0.2 to 0.7 eV under the highest, and with nitrogen can put it further. Its conduction edge passes over up to as many empty levels that are spread over fewer than ten atoms.", "run_times": ["r²SCAN and HSE06 on the channel in our DFT code, 2 runs (3 to 12 atoms): 22 to 28 s each on 16 vCPUs (AMD EPYC, Intel Xeon).", "melt, quench and vibrations of the glass with PET-MAD, 6 runs (105 atoms): 1,312 to 3,438 s each on 4 vCPUs (AMD EPYC, Intel Xeon).", "r²SCAN relaxation of the glass in our DFT code, 6 runs (105 atoms): 125 to 722 s each on 16 vCPUs (AMD EPYC, Intel Xeon).", "levels of the glass in our DFT code, once with HSE06 and twice with dielectric-dependent PBE0, 6 runs (105 atoms): 249 to 643 s each on 16 vCPUs (AMD EPYC, Intel Xeon).", "melt and quench of the film with PET-MAD, 16 runs (132 atoms): 806 to 3,617 s each on 4 vCPUs (AMD EPYC, Intel Xeon).", "relaxation of the sheet on the film with PET-MAD and D3, 16 runs (168 atoms): 382 to 946 s each on 4 vCPUs (AMD EPYC, Intel Xeon).", "r²SCAN+rVV10 relaxation of the stack in our DFT code, 16 runs (168 atoms): 64 to 128 s each on 16 vCPUs (AMD EPYC, Intel Xeon)."]}